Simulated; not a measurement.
{"formula": "ZrZn2", "space_group": "Fd-3m", "property": "magnetic moments under pressure", "method": {"name": "r²SCAN, from cells of slightly less and more volume with the shape and atoms relaxed, at 0 K", "program": "our DFT code", "known_error": "In our tests of r²SCAN on three strongly magnetic metals, the net moment's fall with pressure was within 12% of the measured one in two of them, but three times too small in YFe₂, and in 29 crystals whose d ln m/d ln V was 1 or more, another meta-GGA found no magnetic order in half, and typically differed by a factor of two in the rest."}, "notes": ["The remaining notes are on the crystal's structure and ground state.", "r²SCAN can give a metal moments that are too large, or that the real one lacks, and can choose the wrong order."], "structure": {"origin_choice": 2, "cell": {"a": 7.354}, "sites": [["Zr", "8a", 0.125, 0.125, 0.125], ["Zn", "16d", 0.5, 0.5, 0.5]], "relaxed_in": "r²SCAN", "starting_structure": "a measured one from the Crystallography Open Database"}, "values": {"log_moment_slope_with_log_volume": 0.53, "hydrostatic_bulk_modulus_GPa": 113}, "ground_state": {"method": "r²SCAN", "program": "our DFT code", "energy_above_hull_meV_per_atom": 0, "magnetic_order": "ferromagnetic"}, "notes_on_the_results": {"notes": ["With 2% less and more volume (steps of 0.02 in ln V), and the shape and atoms relaxed, in the same magnetic order, the pressure changes by +2.36 and −2.17 GPa, which is a bulk modulus of 113 GPa.", "The integral of the spin density's size, which is 0.39 μB per atom, changes by −1.13% when squeezed and by +1.00% when stretched, so d ln m/d ln V is 0.53. The net moment changes by −0.011 and +0.010 μB per formula unit.", "The remaining notes are on the crystal's structure and ground state.", "Only estimates put some other structures of this formula higher, so one may still be lower. They rest partly on stored DFT results in our DFT code's r²SCAN and VASP's r²SCAN, shifted by a fit to the scale of our DFT code's r²SCAN, and partly on a structure that a learned potential relaxed, and DFT didn't."]}, "run_times": {"this_property": ["Our DFT code, r²SCAN relaxation in a fixed cell, 3 runs (6 atoms, 1,024 k-points, spin-polarised, 1 step): 5 to 10 s each on 16 vCPUs (AMD EPYC), summing to 23 s."]}}